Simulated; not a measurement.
{"formula": "Cs2PaF7", "space_group": "C2/c", "property": "orbital make-up of the electronic states", "method": {"name": "r²SCAN, with Löwdin's projections of the states", "program": "our DFT code", "known_error": "In our tests on 61 crystals, our DFT code and VASP agreed within 0.05 eV on a centre and 1 point on a share nine times in ten, but another choice of orbitals often changes a share by 10 to 60% of itself, and typically moves a centre by 0.1 eV, or by 0.3 for an early metal's d and 0.7 for a metal's p."}, "notes": ["Our DFT code projects the states on free atoms' orbitals, made orthogonal by Löwdin's method, and our own script averages over energy, so counts and shares are approximate.", "A shell's centre is the mean energy of the middle 80% of its filled states, over all its element's atoms, and its marks are the means around their 10% and 90% points. Its count includes its share of the bonds, so a formally empty shell has one too.", "What a shell has below the lowest energy that is counted, as in the 2s bands of N, O and F, is left out, so its count can be short.", "Energies are from the valence-band top, and states are counted down to −12 eV, or −17 for Cs 5p. A shell may have gaps between its marks, so its centre is a mean and needn't be a level. Weight in a distant band can pull a mark far out, and the centre too.", "In reality the 5f states of Pa are much changed by spin–orbit coupling and by correlation, which are left out, so their figures are only a rough guide.", "The shares of the highest filled and the lowest empty state are means over any states that are degenerate with them. Those within 0.3 eV can differ, since a flatter band nearby can outweigh that state.", "The rest of the states lies in shells that aren't named, such as most elements' outer s, or in no orbital, as between the atoms. Most metals' empty p shells aren't projected on, so their neighbours' counts and shares take in part of that weight.", "The empty d shell of Cs isn't projected on, so the other atoms' shares take in part of that weight.", "The d shell of Pa is wide enough to take in part of the neighbours' states, so its weight in the filled states can be too high.", "These states are calculated without spin–orbit coupling, which would split Cs 5p.", "The remaining notes are on the crystal's structure and ground state.", "Few compounds of Pa have been made, so a missing competing phase is likelier than usual.", "Where empty 5f levels set the gap, that in r²SCAN can be far narrower than a hybrid functional's, and we haven't tested it against measurement.", "With spin–orbit coupling a gap in r²SCAN is usually too narrow, so it needn't be nearer the real one than the gap without."], "values": {"filled_shells": {"Cs 5p": {"electrons_per_atom": 5.9, "centre_eV": -4.28, "lower_mark_eV": -4.7, "upper_mark_eV": -2.7}, "Pa 6d": {"electrons_per_atom": 1.3, "centre_eV": -2.63, "lower_mark_eV": -3.7, "upper_mark_eV": -1.7}, "Pa 5f": {"electrons_per_atom": 1.3, "centre_eV": -1.57, "lower_mark_eV": -2.5, "upper_mark_eV": -0.7}, "F 2p": {"electrons_per_atom": 5.5, "centre_eV": -1.31, "lower_mark_eV": -2.8, "upper_mark_eV": -0.3}}, "shares_within_0.3_eV_of_the_valence_band_top_percent": {"F 2p": 94, "Pa 5f": 1, "the rest": 5}, "shares_within_0.3_eV_of_the_conduction_band_bottom_percent": {"Pa 5f": 91, "F 2p": 7, "the rest": 2}, "shares_of_the_highest_filled_state_percent": {"F 2p": 94, "the rest": 6}, "shares_of_the_lowest_empty_state_percent": {"Pa 5f": 94, "F 2p": 5, "the rest": 1}}, "structure": {"cell": {"a": 14.459, "b": 7.305, "c": 8.3, "beta": 122.63}, "sites": [["Cs", "8f", 0.1703, 0.0122, 0.1197], ["Pa", "4e", 0, 0.4693, 0.25], ["F", "4e", 0, 0.1653, 0.25], ["F", "8f", 0.0688, 0.3778, 0.0752], ["F", "8f", 0.1052, 0.3002, 0.7882], ["F", "8f", 0.1626, 0.38, 0.4725]], "relaxed_in": "r²SCAN", "starting_structure": "a measured one from the Crystallography Open Database"}, "ground_state": {"method": "r²SCAN", "program": "our DFT code", "energy_above_hull_meV_per_atom": 0, "magnetic_order": "none"}, "notes_on_the_results": {"notes": ["The highest energy at which Cs 5p holds most of the states is −3.87 eV, and the next band begins 0.75 eV above that."]}, "run_times": {"this_property": ["Our DFT code, r²SCAN single point with density of states (20 atoms, 4×4×4 k-mesh, 648-point k-mesh for the density of states): 68 s on 16 vCPUs (AMD EPYC)."]}}